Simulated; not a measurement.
{"formula": "V4GaAsN2", "space_group": "P-6m2", "property": "magnetic moments under pressure", "method": {"name": "r²SCAN, from cells of slightly less and more volume with the shape and atoms relaxed, at 0 K", "program": "dft", "known_error": "In our tests of r²SCAN on three strongly magnetic metals, the net moment's fall with pressure was within 12% of the measured one in two of them, but three times too small in YFe₂, and in 29 crystals whose d ln m/d ln V was 1 or more, another meta-GGA found no magnetic order in half, and typically differed by a factor of two in the rest."}, "notes": ["The remaining notes are on the crystal's structure and ground state.", "r²SCAN can give a metal moments that are too large, or that the real one lacks, and can choose the wrong order."], "caution": "The crystal's structure or ground state is in some doubt; see the notes after the results.", "values": {"log_moment_slope_with_log_volume": 6.13, "hydrostatic_bulk_modulus_GPa": 151}, "structure": {"cell": {"a": 3.015, "c": 12.026}, "sites": [["V", "2g", 0, 0, 0.3448], ["V", "2h", "1/3", "2/3", 0.1733], ["Ga", "1a", 0, 0, 0], ["As", "1d", "1/3", "2/3", 0.5], ["N", "2i", "2/3", "1/3", 0.2576]], "relaxed_in": "r²SCAN", "starting_structure": "a calculated one from the Open Quantum Materials Database"}, "ground_state": {"method": "r²SCAN", "program": "dft", "energy_above_hull_meV_per_atom": 95, "magnetic_order": "ferrimagnetic", "kind_of_order_is_decided_in_this_method": false}, "notes_on_the_results": {"notes": ["With 2% less and more volume (steps of 0.02 in ln V), and the shape and atoms relaxed, in the same magnetic order, the pressure changes by +3.23 and −2.80 GPa, which is a bulk modulus of 151 GPa. Each 1% of volume changes a by 0.35% and c by 0.30%.", "The integral of the spin density's size, which is 0.54 μB per atom, changes by −12.20% when squeezed and by +12.33% when stretched, so d ln m/d ln V is 6.13. The net moment changes by −0.135 and +0.129 μB per formula unit.", "The remaining notes are on the crystal's structure and ground state.", "The magnetic order is undecided, since the lowest states are too close to rank with confidence."]}, "run_times": {"this_property": ["r²SCAN relaxation in a fixed cell, 5 runs (8 atoms, 1,024 k-points, spin-polarised): from 19 s (1 step) to 48 s (4 steps) on 16 vCPUs (Intel Xeon), summing to 2.6 min."]}}